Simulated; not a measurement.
{"material": "amorphous Hf₀.₆Sc₀.₄O₁.₈ on Ge", "family": "amorphous insulators on silicon, germanium and other cubic channels", "design": {"channel": "Ge", "host": "Hf", "guest": "Sc", "share": 0.4, "nitrogen": 0}, "what": "one cell of amorphous Hf₀.₆Sc₀.₄O₁.₈", "formula": "Hf21Sc14O63", "method": "Quenched from the melt with the learned potential PET-MAD, which also gave the vibrations, and relaxed with its cell in r²SCAN (our DFT code). The gap with vibrations is from one snapshot, so its difference from the gap at rest is noisy. A gap is at Γ. It passes over one filled level for every 20 anions, and up to as many empty ones that are spread over fewer than ten atoms. The optical permittivity is from r²SCAN in VASP.", "check_against_measurements": {"summary": "This method failed its check, against internal photoemission from one group on 12 channels and photoemission from seven groups on silicon. Between channels, a change in the insulator's conduction edge over the channel's valence edge was 0.68 eV off (root mean square), where 0.5 was allowed and predicting no change gives 0.70. A change of insulator was 0.69 eV off for electrons, against 0.64, and 0.87 for holes, against 0.92. Without silica, both were about twice as far off as predicting no change. Against internal photoemission, the conduction edges of insulators other than silica lay 0.5 eV too low on silicon, on average, and 0.5 eV too high on germanium. Barriers for holes were 0.7 eV too high on average, and Al₂O₃'s and HfO₂'s on silicon 0.9 to 2.3 eV too high. Nine of the alloy channels weren't compared, SiGe among them. The channel's gap, which the barrier for electrons subtracts, is unchecked, as are the density, the permittivity and the bonds.", "properties": {}}, "caveats": ["By our own rule, a cell is partly crystallised if its cations' strongest Bragg peak is over half a perfect crystal's. Glassy ones have 0.15 to 0.4 of it, and some lie between.", "The hybrid's gaps of these glasses can miss those of real films by about 2 eV either way. Silica's is 9.9 eV against a measured 8.9 (Afanas'ev and Stesmans, 2000)."], "quench_ps": 14.4, "partly_crystallised": false, "density_g_cm3": 7.132, "optical_permittivity_zz": 4.171, "gap_ev": {"r2scan": 4.487, "hse06": 5.639, "dielectric_dependent_pbe0": 6.298, "dielectric_dependent_pbe0_with_vibrations": 6.001}, "cations": {"Hf": {"anions_around": 6.143, "median_bond_angstrom": 2.092}, "Sc": {"anions_around": 6.0, "median_bond_angstrom": 2.116}}, "largest_force_left_ev_angstrom": 0.021, "structure_from_learned_potential": {"lattice_angstrom": [[10.79, 0.0, 0.0], [0.0, 10.79, 0.0], [0.0, 0.0, 10.79]], "sites_fractional": [["O", 0.0832, 0.1289, 0.9461], ["Hf", 0.3942, 0.8669, 0.2491], ["Hf", 0.4205, 0.3486, 0.8135], ["O", 0.5394, 0.3907, 0.9728], ["Hf", 0.8499, 0.8791, 0.4886], ["Hf", 0.614, 0.6493, 0.1764], ["O", 0.053, 0.4088, 0.8871], ["O", 0.8039, 0.3052, 0.3489], ["Sc", 0.6305, 0.3866, 0.5733], ["O", 0.2225, 0.61, 0.9631], ["O", 0.4041, 0.0226, 0.127], ["O", 0.4593, 0.5417, 0.8033], ["O", 0.4805, 0.5212, 0.505], ["O", 0.508, 0.8773, 0.8741], ["Sc", 0.3874, 0.7175, 0.9244], ["Sc", 0.6346, 0.544, 0.8703], ["O", 0.3027, 0.0436, 0.7735], ["O", 0.7117, 0.7049, 0.8104], ["O", 0.5121, 0.7443, 0.6249], ["Hf", 0.6157, 0.0571, 0.4408], ["O", 0.6639, 0.8638, 0.4606], ["Hf", 0.3604, 0.0616, 0.5969], ["O", 0.7921, 0.4288, 0.8876], ["O", 0.9233, 0.051, 0.1249], ["O", 0.7233, 0.3013, 0.1082], ["O", 0.3675, 0.2484, 0.6572], ["O", 0.244, 0.6303, 0.5264], ["O", 0.8051, 0.8656, 0.6675], ["O", 0.0005, 0.1604, 0.3286], ["Hf", 0.1888, 0.6831, 0.1303], ["O", 0.208, 0.2656, 0.183], ["Hf", 0.3187, 0.1439, 0.2751], ["O", 0.7161, 0.0802, 0.9991], ["Hf", 0.4045, 0.0135, 0.9362], ["O", 0.2173, 0.9836, 0.2567], ["O", 0.0382, 0.5668, 0.1508], ["O", 0.5392, 0.0202, 0.6178], ["Sc", 0.1051, 0.4208, 0.2622], ["Hf", 0.0329, 0.9723, 0.2635], ["O", 0.0467, 0.2535, 0.6053], ["O", 0.0017, 0.9362, 0.8179], ["Sc", 0.8675, 0.2213, 0.1959], ["Hf", 0.1326, 0.2857, 0.0053], ["O", 0.9656, 0.5039, 0.3588], ["Sc", 0.4089, 0.4023, 0.1121], ["Sc", 0.6149, 0.8569, 0.7217], ["O", 0.7954, 0.6152, 0.1143], ["Hf", 0.6037, 0.6775, 0.474], ["O", 0.266, 0.88, 0.9422], ["O", 0.8303, 0.8764, 0.9755], ["Sc", 0.8925, 0.5332, 0.5257], ["Sc", 0.9155, 0.4997, 0.0123], ["O", 0.2433, 0.7476, 0.3243], ["O", 0.2573, 0.4506, 0.712], ["O", 0.4998, 0.1733, 0.8866], ["O", 0.8505, 0.8738, 0.2828], ["Sc", 0.338, 0.574, 0.3732], ["Hf", 0.1381, 0.7791, 0.51], ["O", 0.8413, 0.1948, 0.8324], ["Sc", 0.1841, 0.8911, 0.7789], ["O", 0.2767, 0.714, 0.7639], ["O", 0.5874, 0.2429, 0.4554], ["Sc", 0.3818, 0.6094, 0.6513], ["O", 0.0445, 0.7968, 0.1834], ["Hf", 0.1279, 0.5849, 0.7913], ["O", 0.3046, 0.3344, 0.9602], ["Hf", 0.905, 0.2156, 0.4797], ["Hf", 0.2144, 0.3239, 0.5701], ["O", 0.5922, 0.8439, 0.1749], ["Hf", 0.9128, 0.0516, 0.9299], ["Hf", 0.6732, 0.2539, 0.9302], ["Hf", 0.7352, 0.9543, 0.1391], ["O", 0.0294, 0.9352, 0.4475], ["O", 0.9858, 0.341, 0.1161], ["O", 0.8028, 0.0669, 0.5047], ["O", 0.821, 0.3485, 0.5896], ["Hf", 0.9109, 0.6682, 0.2608], ["O", 0.3634, 0.7511, 0.1116], ["O", 0.7138, 0.5605, 0.57], ["Sc", 0.6253, 0.3113, 0.2708], ["O", 0.5438, 0.4816, 0.2295], ["O", 0.6042, 0.3511, 0.7477], ["O", 0.5476, 0.636, 0.0069], ["O", 0.219, 0.4155, 0.4142], ["Hf", 0.8838, 0.7809, 0.8231], ["O", 0.7336, 0.6484, 0.3369], ["O", 0.9495, 0.7145, 0.4605], ["O", 0.4551, 0.2572, 0.2172], ["O", 0.2456, 0.9096, 0.5836], ["O", 0.2705, 0.1693, 0.4598], ["O", 0.9772, 0.6402, 0.8988], ["O", 0.44, 0.0101, 0.3819], ["Sc", 0.9209, 0.3507, 0.7546], ["O", 0.6902, 0.0889, 0.2643], ["O", 0.0013, 0.5042, 0.6679], ["O", 0.2697, 0.5196, 0.202], ["O", 0.061, 0.7479, 0.6873], ["O", 0.4823, 0.7047, 0.3307]]}, "structure_after_r2scan": {"lattice_angstrom": [[10.737, 0.054, 0.134], [0.054, 10.771, 0.048], [0.134, 0.048, 10.844]], "sites_fractional": [["O", 0.0854, 0.1299, 0.9461], ["Hf", 0.3919, 0.867, 0.2469], ["Hf", 0.4206, 0.3468, 0.8127], ["O", 0.5373, 0.3896, 0.9723], ["Hf", 0.85, 0.8805, 0.4916], ["Hf", 0.6113, 0.6499, 0.1738], ["O", 0.0522, 0.4082, 0.8873], ["O", 0.8011, 0.3055, 0.3507], ["Sc", 0.633, 0.3865, 0.5713], ["O", 0.2238, 0.6082, 0.9629], ["O", 0.4023, 0.0231, 0.1236], ["O", 0.4578, 0.5421, 0.8053], ["O", 0.4823, 0.519, 0.5043], ["O", 0.5076, 0.8756, 0.8718], ["Sc", 0.3901, 0.7138, 0.923], ["Sc", 0.6355, 0.5428, 0.8638], ["O", 0.3022, 0.04, 0.7742], ["O", 0.7152, 0.7046, 0.8065], ["O", 0.5119, 0.7423, 0.6265], ["Hf", 0.6151, 0.0584, 0.4385], ["O", 0.6655, 0.8623, 0.4651], ["Hf", 0.3582, 0.0609, 0.5974], ["O", 0.7925, 0.4289, 0.8879], ["O", 0.9258, 0.0497, 0.1249], ["O", 0.7235, 0.307, 0.1096], ["O", 0.3652, 0.2457, 0.66], ["O", 0.2463, 0.6301, 0.5283], ["O", 0.8067, 0.8733, 0.6706], ["O", 0.0011, 0.1612, 0.3257], ["Hf", 0.1894, 0.6824, 0.1277], ["O", 0.2117, 0.2679, 0.1816], ["Hf", 0.3194, 0.1438, 0.2758], ["O", 0.7188, 0.084, 0.0057], ["Hf", 0.4022, 0.0113, 0.9345], ["O", 0.218, 0.9842, 0.2578], ["O", 0.037, 0.567, 0.1502], ["O", 0.5369, 0.0187, 0.6151], ["Sc", 0.1048, 0.4211, 0.2624], ["Hf", 0.0333, 0.9714, 0.263], ["O", 0.048, 0.2525, 0.6026], ["O", 0.0028, 0.9378, 0.8169], ["Sc", 0.8634, 0.2193, 0.1975], ["Hf", 0.1313, 0.2858, 0.0062], ["O", 0.9642, 0.504, 0.3603], ["Sc", 0.4042, 0.3992, 0.1118], ["Sc", 0.6152, 0.8569, 0.7167], ["O", 0.7961, 0.6189, 0.1154], ["Hf", 0.6021, 0.678, 0.4721], ["O", 0.264, 0.8763, 0.945], ["O", 0.8303, 0.8775, 0.976], ["Sc", 0.8944, 0.535, 0.5294], ["Sc", 0.9128, 0.4989, 0.0154], ["O", 0.24, 0.7473, 0.3262], ["O", 0.2588, 0.4502, 0.7122], ["O", 0.5003, 0.1715, 0.8865], ["O", 0.8503, 0.8734, 0.285], ["Sc", 0.3384, 0.5729, 0.3723], ["Hf", 0.1395, 0.7793, 0.5091], ["O", 0.8419, 0.1946, 0.8327], ["Sc", 0.185, 0.8885, 0.7796], ["O", 0.2766, 0.7138, 0.7647], ["O", 0.5842, 0.2427, 0.4556], ["Sc", 0.3824, 0.6078, 0.6516], ["O", 0.0458, 0.7975, 0.1831], ["Hf", 0.1273, 0.5837, 0.7924], ["O", 0.3034, 0.3351, 0.9595], ["Hf", 0.9061, 0.2165, 0.4782], ["Hf", 0.2153, 0.3255, 0.5709], ["O", 0.5921, 0.8445, 0.1739], ["Hf", 0.9151, 0.0527, 0.9306], ["Hf", 0.6723, 0.2541, 0.9333], ["Hf", 0.7377, 0.9526, 0.1408], ["O", 0.0299, 0.9353, 0.4464], ["O", 0.9849, 0.3414, 0.1184], ["O", 0.8024, 0.0687, 0.5013], ["O", 0.8238, 0.3505, 0.5898], ["Hf", 0.9094, 0.6689, 0.2617], ["O", 0.367, 0.7473, 0.1124], ["O", 0.7133, 0.5624, 0.5696], ["Sc", 0.622, 0.3163, 0.2716], ["O", 0.5343, 0.4839, 0.2282], ["O", 0.6059, 0.3529, 0.7464], ["O", 0.5539, 0.6365, 0.0033], ["O", 0.2178, 0.4161, 0.4144], ["Hf", 0.8845, 0.7825, 0.8231], ["O", 0.7303, 0.6465, 0.3338], ["O", 0.9484, 0.7146, 0.4629], ["O", 0.4573, 0.2551, 0.2168], ["O", 0.2441, 0.9093, 0.5833], ["O", 0.2737, 0.1713, 0.4604], ["O", 0.9758, 0.6403, 0.901], ["O", 0.4427, 0.0087, 0.3766], ["Sc", 0.9215, 0.3506, 0.7554], ["O", 0.694, 0.09, 0.2637], ["O", 0.0042, 0.5033, 0.669], ["O", 0.2684, 0.5205, 0.2028], ["O", 0.0594, 0.7463, 0.6888], ["O", 0.4805, 0.7068, 0.3324]]}, "run_times": ["r²SCAN and HSE06 on the channel's crystal in our DFT code (8 atoms): 44 s on 16 vCPUs (Intel Xeon).", "melt, quench and vibrations of the glass with PET-MAD, 6 runs (98 atoms): 1,134 to 1,281 s each on 4 vCPUs (Intel Xeon).", "r²SCAN relaxation of the glass in our DFT code, 6 runs (98 atoms): 154 to 332 s each on 16 vCPUs (AMD EPYC, Intel Xeon).", "levels of the glass in our DFT code, once with HSE06 and twice with dielectric-dependent PBE0, 6 runs (98 atoms): 350 to 711 s each on 16 vCPUs (AMD EPYC, Intel Xeon).", "melt and quench of the insulator on the channel with PET-MAD, 10 runs (230 atoms): 973 to 1,618 s each on 16 vCPUs (AMD EPYC).", "r²SCAN relaxation of the stack in our DFT code, 10 runs (230 atoms): 414 to 896 s each on 16 vCPUs (AMD EPYC, Intel Xeon)."]}